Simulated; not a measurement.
{"material": "amorphous Al₇₀Mg₂₄Y₆ oxide", "nominal_atomic_percent": {"Al": 29.41, "Mg": 10.08, "O": 57.98, "Y": 2.52}, "how_its_cells_were_made": "The learned potential PET-MAD-S 1.6 cooled 6 melts of about 100 atoms (starting temperature 3100 to 3400 K) at 68 to 74 K/ps, with its pressure corrected to DFT's, to 45% of their starting temperature, and then to 300 K in a few ps. VASP, in r²SCAN+rVV10 without spin, then relaxed each glass's atoms and volume at 0 K. Springs kept the hot anions from pairing. So fast a quench leaves more disorder than a real glass has, and the composition may really crystallise or unmix.", "cell": "Number 5 of 6. One cell's values scatter about the glass's.", "atoms_in_the_cell": {"Al": 29, "Mg": 10, "O": 58, "Y": 3}, "structure": {"method": "A learned potential's quench, last relaxed in r²SCAN+rVV10 by our DFT code.", "cubic_cell_side_angstrom": 10.449, "positions_angstrom": {"Al": [[3.39, 0.79, 3.37], [0.31, 3.19, 7.01], [9.73, 8.39, 4.93], [0.55, 8.82, 2.21], [4.26, 7.36, 9.58], [3.08, 8.13, 4.07], [7.42, 2.82, 1.39], [3.0, 4.96, 7.57], [4.14, 8.86, 6.76], [1.69, 2.69, 4.36], [6.01, 4.11, 6.37], [7.76, 8.33, 3.06], [1.35, 3.49, 1.8], [3.75, 5.93, 2.08], [5.55, 0.95, 5.87], [7.46, 7.39, 9.1], [0.76, 0.35, 8.46], [0.72, 6.28, 2.78], [9.84, 1.43, 2.46], [1.64, 7.74, 7.35], [6.99, 8.85, 6.15], [2.67, 2.63, 9.4], [1.59, 0.56, 0.9], [0.66, 5.68, 5.73], [8.87, 4.88, 8.18], [6.65, 9.5, 0.5], [8.81, 0.91, 5.48], [1.33, 0.0, 5.95], [8.23, 10.16, 8.67]], "Mg": [[9.67, 2.87, 10.41], [4.99, 0.49, 9.14], [3.52, 9.14, 1.23], [10.35, 8.3, 10.02], [7.98, 2.52, 7.43], [4.11, 2.71, 1.36], [5.98, 4.08, 3.11], [6.62, 0.79, 3.32], [9.18, 3.79, 4.17], [5.91, 6.71, 4.41]], "O": [[4.86, 4.69, 1.59], [7.43, 3.93, 0.03], [6.16, 4.86, 4.85], [6.91, 0.3, 9.69], [10.38, 4.49, 0.94], [1.5, 7.78, 3.35], [6.85, 9.6, 2.25], [2.05, 5.27, 2.24], [3.52, 5.66, 9.15], [2.23, 6.15, 6.57], [9.86, 10.11, 9.35], [5.9, 6.68, 9.37], [7.23, 4.46, 7.65], [0.57, 0.1, 2.48], [1.49, 9.21, 0.68], [3.49, 8.09, 8.16], [8.55, 1.27, 3.73], [8.69, 6.17, 9.31], [1.87, 3.72, 8.23], [0.27, 2.88, 3.28], [7.09, 6.8, 2.66], [10.28, 5.57, 4.09], [10.04, 4.98, 6.92], [3.45, 7.12, 0.78], [7.93, 4.03, 2.63], [2.51, 3.6, 0.4], [0.63, 2.01, 1.0], [1.39, 3.84, 5.61], [4.98, 9.13, 10.33], [3.27, 0.79, 1.49], [2.13, 1.0, 4.73], [10.11, 10.07, 5.35], [8.44, 0.68, 7.27], [1.98, 1.0, 9.55], [6.29, 2.39, 6.43], [9.49, 8.52, 3.14], [7.95, 8.36, 0.04], [9.26, 2.67, 5.85], [1.34, 9.5, 7.48], [2.82, 2.77, 3.01], [9.53, 3.21, 8.54], [3.63, 9.46, 3.15], [8.65, 1.67, 1.14], [4.09, 6.75, 3.61], [7.95, 8.03, 4.94], [6.99, 10.44, 5.35], [5.46, 8.04, 5.91], [7.61, 8.62, 7.82], [0.26, 7.46, 6.0], [0.85, 1.44, 7.08], [4.44, 2.39, 9.56], [0.93, 7.14, 8.88], [0.04, 7.1, 1.31], [4.8, 0.02, 7.17], [2.76, 8.85, 5.65], [4.57, 4.34, 7.25], [4.86, 1.15, 4.3], [5.94, 2.26, 2.1]], "Y": [[5.51, 4.45, 9.41], [1.6, 5.71, 10.31], [8.43, 5.7, 1.19]]}}, "density": {"method": "The volume that VASP's r²SCAN+rVV10 gave after the learned potential's quench.", "known_error": "It was 4% from the measured density (root mean square) in 45 oxide glasses and dense films.", "g_per_cm3": 3.23}, "thermal_conductivity": {"method": "Calculated by the harmonic theory of Allen and Feldman, in r²SCAN+rVV10 without spin, by our plane-wave PAW DFT code. That relaxed the cell's atoms again at its volume, to 0.003 eV/Å, and found its force constants by perturbation theory, at 500 eV and Γ. They were interpolated to 4×4×4 wavevectors, with the long-ranged forces of the Born charges. A mode's diffusivity sums its couplings to the others by the heat flux, and we gave that sum's delta function a Gaussian's standard deviation of 1.4 meV, which is four spacings of the lower half of the modes. The modes have Bose–Einstein statistics, and the structure is frozen at every temperature. Anharmonicity, the long free paths of sound waves, any electrons' heat and a film's interfaces are left out.", "known_error": "It usually reads low, and it failed its check on films. For about 55 bulk oxide glasses at room temperature, it gave a median 0.8 of the measured value, and 0.65 to 1.1 for eight in ten. About a quarter of those were measured as diffusivities, which we multiplied by our own heat capacities. For 19 oxide and nitride films the median was 0.8 too, but that range was 0.5 to 1.6, and it predicted the changes between one laboratory's films no better than assuming none. In–Zn and In–Ga–Zn oxides read 0.45 to 0.75, and no oxide of Hf or Zr could be checked. Other temperatures are nearly unchecked, and the cold values can be much lower still, as Si₃N₄'s was at 100 K.", "at_300_k_w_per_m_k": 1.32, "along_x_y_and_z_at_300_k_w_per_m_k": [1.25, 1.35, 1.35], "by_temperature_w_per_m_k": {"100 K": 0.531, "150 K": 0.825, "200 K": 1.04, "250 K": 1.2, "300 K": 1.32, "400 K": 1.46, "500 K": 1.54, "600 K": 1.59}}, "dielectric_response": {"method": "Perturbation theory in r²SCAN+rVV10 by our DFT code, on a shifted 2×2×2 mesh, with the ions' part from the harmonic modes at Γ. One soft mode can dominate that part in a cell.", "known_error": "These weren't themselves checked against measurements. In 356 oxide cells both constants were a median 2% above those of a method in VASP, whose static constant erred by about 25% against measured oxides. That one was 1.6 to 1.8 times too high for five of nine films with much La or Zr, and only 0.4 to 0.6 of the four highest measured constants, those of Nb₂O₅, SrTa₂O₆, LaLuO₃ and a bismuth borate.", "electronic_dielectric_constant": 2.86, "static_dielectric_constant": 8.94, "mean_born_charges_e": {"Al": 2.67, "Mg": 2.01, "O": -1.86, "Y": 3.51}}, "run_times": ["r²SCAN+rVV10 relaxation, perturbation theory with a field and Allen–Feldman sums in our DFT code (100 atoms): 424 s on 16 vCPUs (AMD EPYC)."]}